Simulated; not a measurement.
{"title": "Selective deposition: HfCp(NMe₂)₃ [(cyclopentadienyl)tris(dimethylamido)hafnium] on a layer of the inhibitor thiophene on bare Ru(0001)", "layer": {"each_molecule_binds_by": "thiophene → C₄H₄S*", "molecules_in_the_full_cell": 4, "molecules_per_nm2": 2.5, "note": "The layer is taken as given here, whether or not it would form and last at a process's temperature."}, "notation": "A star marks what is bound to the surface, and an inhibitor's group is written as its formula in square brackets.", "series": [{"series": "Selective deposition: HfCp(NMe₂)₃ [(cyclopentadienyl)tris(dimethylamido)hafnium] on a layer of thiophene on each surface", "what_changes": "the surface"}, {"series": "Selective deposition: each precursor on a layer of thiophene on bare Ru(0001)", "what_changes": "the precursor"}, {"series": "Selective deposition: HfCp(NMe₂)₃ [(cyclopentadienyl)tris(dimethylamido)hafnium] on a layer of each inhibitor on bare Ru(0001)", "what_changes": "the inhibitor"}], "method": {"slab": "The slab was cut from the bulk crystal, with 4 atomic layers. The lowest 2 are held at the bulk's places. Its pattern was then repeated in a wider cell. Learned potentials proposed the layer's packing. For this record DFT relaxed all but the 50 held atoms of the slab's 136 (Ru₁₀₀C₁₆H₁₆S₄), in a periodic cell of 13.49 by 13.49 Å at 120° (1.57 nm²) that is 30 Å high. Those atoms and that height are the full layer's.", "dft": "Plane-wave PAW DFT, with a cutoff of 510 eV (around which the plane waves fade out), a 2×2 mesh of k-points shifted from Γ by 0.5 and 0.5 of a step, Gaussian smearing of 0.2 eV and a dipole correction. Each gas is one molecule in a box, at the same cutoff. Structures were converged on r²SCAN+rVV10's own forces, to 0.05 eV/Å, or at worst 0.1, unless a doubt says otherwise, by our optimiser, in which a learned potential only chooses the next point. Each energy is then a single point with a search for lower electronic states, magnetic ones included. The values in optB88-vdW and rev-vdW-DF2 are such single points on r²SCAN+rVV10's structures, and not those methods' own minima or saddles.", "search": "The structures were proposed by the potential PET-MAD (PET-MAD-S 1.6, learned from r²SCAN without spin), with D3(BJ) added. For binding, the whole precursor was dropped on the layer from up to 32 starts, and the lowest were briefly annealed with the layer. A reaction's own start counts as bound too, unless the potential's way in to it has a hump that would hinder it. A lower start behind such a hump is noted, or listed as a reaction if it binds by over 1.8 eV. Each search's energies count from the lowest, in DFT, of a few forms of the layer alone, among them any lower one that it had itself made. These reactions were searched, unless a note says otherwise: the sort that is fastest on the clean face and up to two others, at the roomiest places that the layer leaves, and the likeliest of a few sorts of attack on the inhibitor. For each, the precursor was lowered into the layer from up to 32 starts, held with its bonds half made, and annealed. The lowest structures were climbed to saddles, or scanned along those bonds. Where the top was low, the precursor was also drawn back out by stages, to look for a higher point on its way in. DFT then converged the best path's top and its products, but didn't follow the path between them. A saddle has a negative curvature in DFT along the reacting bonds, and may have soft unstable motions besides. Where none was reached, the top is a structure that springs held, without the springs' energy, which can lie above or below the true saddle. Where the way in has a top too, the values are for the one whose free energy at 500 K is estimated to be higher, and each rate takes whichever is higher by its own method and temperature. A second learned potential also annealed some of the best structures, and its structure is used where DFT found that clearly lower. A lower pose or path, or another reaction altogether, may exist.", "states": "All of these are r²SCAN+rVV10's, unless a key names another method. An atom's number is its place in the cell, and a bonded neighbour is any atom within about 1.3 times the sum of the covalent radii, which at a saddle can be a mere contact. Energies count from the surface before the step, with any arriving gas far away. The dipole is the whole cell's, and is positive where its positive end is on top. The room above a site is the mean distance to the inhibitors' nearest heavy atom from points 1.5, 3 and 4.5 Å above it, each counted up to 6 Å. Positions are those of the precursor and the atoms that hold it, with the vacuum along +z.", "rates": "Rates are by transition-state theory, from each named method's energies on r²SCAN+rVV10's structures, with a value for each temperature. The spread is the range of the methods' logarithms. rev-vdW-DF2 and optB88-vdW are close kin, so their agreement shows little. Gases are ideal, with their translation, rigid rotation, symmetry number and spin. Estimated vibrations come from a rule of ours, which turns a gas's rigid motions into soft vibrations and is fitted to calculated ones, so their prefactors are only typical ones. On 919 calculated states, most of them outside that fit, it misses the free energy's thermal part by 12% on average (about 13-fold in a rate at 280 °C), and by far more with bulky ligands, so it's shifted to match a like calculated state where there is one. For a bulky precursor that is bonded or reacting on an insulator's layer, that shift instead comes from fits of ours to how tightly its structure is held, made on about 4,000 calculated states. With each face left out in turn, they miss those states' thermal part by 5% on average (about threefold in a rate at 250 °C). They're less sure in the most crowded states, and at a top that is no saddle. On a conductor's layer the same fits are used, and are less sure, since they were made on insulators. They're corrected there by half of their mean miss on the clean face, for that precursor or else for others. Every site is taken to cover 0.2 nm², to match the calculated one, to ignore its neighbours and to trap each molecule that strikes it while it's empty. Desorption follows from that by detailed balance. “At once” marks a constant over kT/h, about 10¹³ s⁻¹, where this theory fails and no spread is given. A reaction's rate is how fast an unreacted site is converted for good, if that were its only reaction. A product can fall back until its by-product leaves, or until a further step uses it up, which is assumed to take a second. Only the time that a site spends unreacted is counted, so a rate can exceed that step's. An H atom that splits off an arriving molecule on a metal is assumed not to return. The rate includes the wait for a molecule, so it can't exceed the collisions, and methods that all reach that limit may still differ on the barrier. Tunnelling, other conformers and a weakly bound molecule's free gliding are left out, so the spread isn't the whole error. These are single steps on an ideal face, and not rates of growth."}, "known_errors": ["This method's transition states missed our check against measurements: r²SCAN+rVV10 put 18 of 19, mostly of small molecules on silicon and metals, lower against the gas than experiments do, and was off by 0.38 eV on average (76% of their mean size, or 3.7 decades in a rate at 250 °C), and rev-vdW-DF2 by 0.30 eV (59%). A second check judged r²SCAN+rVV10's mean errors by pass marks that we fixed beforehand. Its measurements are mostly of small molecules, and its desorptions mostly of weakly bound ones, near 200 K. The 55 free-energy barriers to desorption from metals were 22% off, mostly too high, which passes, but is no better than guessing one value for all (rev-vdW-DF2 was 30% off, mostly too low, and misses). Without Au and Ag r²SCAN+rVV10's error is 32%, which would miss. The 31 on bare oxides and graphite were 18% off, which passes (rev-vdW-DF2 was 29% off, and misses). The 20 prefactors of desorption were 1.5 decades off, mostly too high, which only just passes, but is no better than guessing one value for all. The 16 free-energy barriers to a first reaction on metals were 26% off, mostly too low, which misses (rev-vdW-DF2 was 26% off, mostly too low, and misses). The 14 free-energy barriers to a layer's decomposition on metals were 51% off, mostly too high, which misses, and is no better than guessing one value for all (rev-vdW-DF2 was 50% off, and misses). The worst was four times too high, in a perfect layer that left its fragments no free site, and 3 more layers gave no value. The 10 chances that a precursor reacts at a collision were 4.2 decades off, too high in 8, which misses, and is no better than guessing one value for all (rev-vdW-DF2 was 4.0 decades off, too high in 8, and misses). About half of those references are our estimates from the dose that saturates a face, whereas the calculation is for its best site. The 12 chances that H₂ or CH₄ reacts at a collision with a metal were 1.6 decades off, too high in 12, which passes (rev-vdW-DF2 was 1.0 decades off, too high in 10, and passes). The 43 full layers' densities were 27% off, which misses. On metals the outcome was right for 42 of 43 molecules that react on heating, and 18 of 27 that leave whole, which misses. Another 5 of its slowest cases hadn't ended. No rate was checked for a precursor of Mo, Ru or Hf, on a native oxide, or for any precursor on a layer.", "The layer is one packing in a small periodic cell, on an ideal slab, and a missing molecule repeats in every cell. A real layer has a range of gaps, and boundaries and dirt, and can spread aside to make room. A co-reactant can also change it, as by hydrolysing a silane's remaining ligands. So these numbers don't say whether a real film grows. No barrier in a layer has been checked against a measurement.", "Forty cases on layers were searched again, from another seed and with twice the effort. In r²SCAN+rVV10, 76 bound states moved by 0.06 eV on average (5% of the binding), and three were lower by 0.2 to 0.9 eV. 126 reactions' tops moved by 0.15 eV (13% of their mean distance from the gas's level): 12 were lower by 0.2 to 1.3 eV, and 14 higher by 0.2 to 1.0. So the fastest rate at 250 °C moved over a hundredfold on 17 of 75 faces. Both searches share their potentials and their rules for sites, and can miss the same path.", "Outside the rates, energies are electronic ones, extrapolated to no smearing, with no zero-point, thermal or entropy terms and no spin–orbit coupling. They hold for this slab and coverage, and the slab's size wasn't varied for this case.", "These are calculated steps on ideal slabs, and no forecast of whether or where a film grows, even where the methods agree. A rule that we built on such steps called 22 of 50 published cases of selective deposition rightly (44%), where always saying “no selectivity” gets 25."], "on_the_full_layer": {"the_layer_alone": {"room_above_the_roomiest_site_Å": 3.6, "work_function_eV": 3.76, "dipole_e_Å": 1.19}, "binding": {"value": {"quantity": "adsorption energy of the whole precursor, which is negative where it binds", "eV": {"r²SCAN+rVV10": -1.0, "optB88-vdW": -1.11, "rev-vdW-DF2": -0.84}, "agreement": "The slab's 3 methods with dispersion agree on the sign, and span 0.27 eV, or 27% of r²SCAN+rVV10's value."}, "held_by": "no bond or hydrogen bond, going by distances", "shortest_distances_Å": {"its H to an inhibitor's S": 2.81}, "height_of_its_Hf_above_the_undisturbed_layer's_highest_heavy_atom_Å": 3.2, "bader_charge_of_the_bound_molecule_e": -0.03}, "reactions": [{"sort": "scission of one of its C–H bonds", "equation": "HfCp(NMe₂)₃ → C₁₁H₂₂HfN₃* + H*, by C–H scission", "outcome": "DFT converged a saddle, which in the learned potential leads from the whole precursor to the products. On the way in between the inhibitors, the potential found no hump that lay above both its own top of the reaction and a level 1.1 eV under the gas.", "values": [{"quantity": "energy of the saddle, from the layer and the gas apart", "eV": {"r²SCAN+rVV10": -0.29, "optB88-vdW": -0.22, "rev-vdW-DF2": -0.06}, "agreement": "The slab's 3 methods with dispersion agree on the sign, and span 0.23 eV, or 79% of r²SCAN+rVV10's value."}, {"quantity": "barrier, from the bound precursor to the saddle", "eV": {"r²SCAN+rVV10": 0.71, "optB88-vdW": 0.89, "rev-vdW-DF2": 0.77}, "agreement": "The slab's 3 methods with dispersion span 0.18 eV, or 25% of r²SCAN+rVV10's value."}, {"quantity": "that top less the same reaction's on the clean face, each from its own reactants apart, in its own cell and at its own best site, which needn't be the same one", "eV": {"r²SCAN+rVV10": 2.76, "optB88-vdW": 1.95, "rev-vdW-DF2": 2.27}, "agreement": "The slab's 3 methods with dispersion agree on the sign, and span 0.81 eV, or 29% of r²SCAN+rVV10's value."}, {"quantity": "reaction energy with all the products on the surface, from the layer and the gas apart", "eV": {"r²SCAN+rVV10": -0.39, "optB88-vdW": -0.28, "rev-vdW-DF2": -0.13}, "agreement": "The slab's 3 methods with dispersion agree on the sign, and span 0.26 eV, or 67% of r²SCAN+rVV10's value."}], "states": [{"state": "the reaction's top", "energy_eV": -0.29, "lengths_Å": {"C157–H162": 1.79, "H162–Ru92": 1.71, "C157–Ru92": 2.63}, "height_of_its_Hf_above_the_undisturbed_layer's_highest_heavy_atom_Å": 2.9, "bonded_neighbours_Å": {"Ru92": "H162 1.71, 9 Ru at 2.60 to 2.74", "C157": "H160 1.09, H161 1.09, N158 1.36", "H162": "Ru92 1.71"}, "bader_charges_e": {"Ru92": 0.08, "C157": 0.4, "H162": -0.12}, "work_function_eV": 3.06, "dipole_e_Å": 1.79}, {"state": "the products on the surface", "energy_eV": -0.39, "lengths_Å": {"C157–H162": 2.31, "H162–Ru92": 1.74, "C157–Ru92": 2.42}, "height_of_its_Hf_above_the_undisturbed_layer's_highest_heavy_atom_Å": 2.8, "bonded_neighbours_Å": {"Ru92": "H162 1.74, C157 2.42, 9 Ru at 2.65 to 2.77", "C157": "H160 1.09, H161 1.09, N158 1.39, Ru92 2.42", "H162": "Ru92 1.74, Ru97 1.84, Ru93 1.87"}, "bader_charges_e": {"Ru92": 0.13, "C157": 0.3, "H162": -0.19}, "work_function_eV": 3.23, "dipole_e_Å": 1.64}], "positions_Å": {"the reaction's top": "Ru92 5.37 7.76 12.35; Hf137 5.42 9.26 17.70; C138 6.38 8.37 19.84; C139 5.70 7.27 19.25; C140 6.37 6.95 18.05; C141 7.45 7.85 17.89; C142 7.47 8.72 19.01; H143 6.11 8.87 20.77; H144 4.82 6.79 19.64; H145 6.08 6.18 17.35; H146 8.14 7.87 17.05; H147 8.17 9.52 19.18; C148 3.07 9.33 19.97; N149 3.75 9.66 18.74; C150 2.94 10.53 17.89; H151 2.82 10.24 20.54; H152 2.12 8.81 19.78; H153 3.69 8.70 20.60; H154 3.47 10.77 16.96; H155 1.99 10.05 17.60; H156 2.71 11.48 18.38; C157 5.46 7.81 14.97; N158 4.65 8.34 15.93; C159 3.41 7.61 16.06; H160 6.46 8.21 14.92; H161 5.37 6.73 14.83; H162 4.48 8.46 13.63; H163 3.59 6.55 16.31; H164 2.75 8.05 16.82; H165 2.87 7.64 15.10; C166 7.56 11.29 16.83; N167 6.24 11.11 17.40; C168 5.80 12.34 18.03; H169 7.55 12.05 16.03; H170 8.29 11.63 17.58; H171 7.93 10.37 16.38; H172 6.53 12.69 18.78; H173 4.84 12.22 18.52; H174 5.70 13.16 17.29"}}, {"sort": "scission of its Hf–NMe₂ bond", "equation": "HfCp(NMe₂)₃ → Hf(C₅H₅)(NMe₂)₂* + NMe₂*", "outcome": "DFT converged a saddle, which in the learned potential leads from the whole precursor to the products. On the way in between the inhibitors, the potential found no hump that lay above both its own top of the reaction and a level 1.1 eV under the gas.", "values": [{"quantity": "energy of the saddle, from the layer and the gas apart", "eV": {"r²SCAN+rVV10": 1.26, "optB88-vdW": 1.35, "rev-vdW-DF2": 1.51}, "agreement": "The slab's 3 methods with dispersion agree on the sign, and span 0.25 eV, or 20% of r²SCAN+rVV10's value."}, {"quantity": "barrier, from the bound precursor to the saddle", "eV": {"r²SCAN+rVV10": 2.27, "optB88-vdW": 2.46, "rev-vdW-DF2": 2.35}, "agreement": "The slab's 3 methods with dispersion span 0.19 eV, or 8% of r²SCAN+rVV10's value."}, {"quantity": "that top less the same reaction's on the clean face, each from its own reactants apart, in its own cell and at its own best site, which needn't be the same one", "eV": {"r²SCAN+rVV10": 3.75, "optB88-vdW": 3.06, "rev-vdW-DF2": 3.29}, "agreement": "The slab's 3 methods with dispersion agree on the sign, and span 0.69 eV, or 18% of r²SCAN+rVV10's value."}, {"quantity": "reaction energy with all the products on the surface, from the layer and the gas apart", "eV": {"r²SCAN+rVV10": 0.66, "optB88-vdW": 0.69, "rev-vdW-DF2": 0.87}, "agreement": "The slab's 3 methods with dispersion agree on the sign, and span 0.21 eV, or 32% of r²SCAN+rVV10's value."}], "states": [{"state": "the reaction's top", "energy_eV": 1.26, "lengths_Å": {"Hf137–N149": 3.35, "N149–Ru92": 2.18}, "height_of_its_Hf_above_the_undisturbed_layer's_highest_heavy_atom_Å": 2.5, "bonded_neighbours_Å": {"Ru92": "N149 2.18, 9 Ru at 2.64 to 2.74", "Hf137": "N158 2.01, N167 2.03, H156 2.19, C141 2.45, C142 2.45, C138 2.49, C140 2.52, C139 2.53, C150 2.82, C157 2.86", "N149": "C150 1.42, C148 1.44, Ru92 2.18"}, "bader_charges_e": {"Ru92": 0.22, "Hf137": 2.26, "N149": -1.07}, "work_function_eV": 2.57, "dipole_e_Å": 2.21}, {"state": "the products on the surface", "energy_eV": 0.66, "lengths_Å": {"Hf137–N149": 4.07, "N149–Ru92": 2.11}, "height_of_its_Hf_above_the_undisturbed_layer's_highest_heavy_atom_Å": 2.9, "bonded_neighbours_Å": {"Ru92": "N149 2.11, 9 Ru at 2.62 to 2.77", "Hf137": "N158 2.00, N167 2.03, H156 2.03, C142 2.45, C141 2.47, C138 2.48, C139 2.53, C140 2.53, C157 2.78", "N149": "C150 1.36, C148 1.44, Ru92 2.11"}, "bader_charges_e": {"Ru92": 0.23, "Hf137": 2.22, "N149": -1.13}, "work_function_eV": 2.63, "dipole_e_Å": 2.16}]}], "not_searched": ["No attack on the inhibitor was searched, since none of the usual sorts suits it and this precursor."], "rates": {"celsius": [150, 250, 350], "gas_pressure_Pa": 10, "log10_collisions_with_a_site_per_second": [4.1, 4.1, 4.0], "the_whole_molecule": {"vibrations": "estimated", "entropy_of_adsorption_J_per_mol_K_at_250_C_and_1_bar": -215, "desorption": {"log10_prefactor_per_second_at_250_C": 19.1, "arrhenius_activation_energy_eV_at_250_C": {"r²SCAN+rVV10": 0.89, "rev-vdW-DF2": 0.72, "optB88-vdW": 1.0}, "log10_rate_constant_per_second": {"r²SCAN+rVV10": [8.5, 10.6, 11.9], "rev-vdW-DF2": [10.5, 12.1, "at once"], "optB88-vdW": [7.2, 9.5, 11.0], "spread": [3.3, 2.6, null]}}, "log10_share_of_sites_taken_if_it_did_not_react": {"r²SCAN+rVV10": [-4.4, -6.5, -7.9], "rev-vdW-DF2": [-6.4, -8.1, -9.2], "optB88-vdW": [-3.1, -5.4, -7.0], "spread": [3.3, 2.7, 2.2]}}, "reactions": [{"equation": "HfCp(NMe₂)₃ → C₁₁H₂₂HfN₃* + H*, by C–H scission", "note": "By r²SCAN+rVV10 at 150 °C its H could return within a second, so its rate holds only if that H is carried off.", "vibrations": "estimated", "over_its_transition_state_from_the_bound_molecule": {"log10_prefactor_per_second_at_250_C": 11.7, "arrhenius_activation_energy_eV_at_250_C": {"r²SCAN+rVV10": 0.52, "rev-vdW-DF2": 0.59, "optB88-vdW": 0.7}, "log10_rate_constant_per_second": {"r²SCAN+rVV10": [5.5, 6.7, 7.5], "rev-vdW-DF2": [4.7, 6.1, 7.0], "optB88-vdW": [3.4, 4.9, 6.0], "spread": [2.1, 1.8, 1.5]}}, "log10_reverse_rate_constant_per_second": {"r²SCAN+rVV10": [11.9, 12.2, 12.4], "rev-vdW-DF2": [12.2, 12.5, 12.6], "optB88-vdW": [12.4, 12.6, 12.7], "spread": [0.5, 0.4, 0.3]}, "log10_chance_that_a_colliding_molecule_reacts_before_it_leaves": {"r²SCAN+rVV10": [-3.0, -3.9, -4.5], "rev-vdW-DF2": [-5.8, -6.2, -6.4], "optB88-vdW": [-4.0, -4.7, -5.2], "spread": [2.8, 2.3, 1.9]}, "log10_rate_per_site_per_second_if_it_were_the_only_reaction": {"r²SCAN+rVV10": [1.1, 0.1, -0.5], "rev-vdW-DF2": [-1.7, -2.1, -2.4], "optB88-vdW": [0.1, -0.6, -1.1], "spread": [2.8, 2.2, 1.9]}}, {"equation": "HfCp(NMe₂)₃ → Hf(C₅H₅)(NMe₂)₂* + NMe₂*", "note": "By r²SCAN+rVV10 at 150 °C its product mostly falls back, so its rate rests on the assumed further step, and would be higher if that is quicker.", "vibrations": "estimated", "over_its_transition_state_from_the_bound_molecule": {"log10_prefactor_per_second_at_250_C": 10.7, "log10_rate_constant_per_second": {"r²SCAN+rVV10": [-14.1, -9.4, -6.2], "rev-vdW-DF2": [-15.1, -10.2, -6.8], "optB88-vdW": [-16.4, -11.3, -7.7], "spread": [2.3, 1.9, 1.5]}}, "log10_rate_per_site_per_second_if_it_were_the_only_reaction": {"r²SCAN+rVV10": [-23.0, -21.8, -21.0], "rev-vdW-DF2": [-25.5, -23.8, -22.6], "optB88-vdW": [-23.4, -22.1, -21.2], "spread": [2.5, 2.0, 1.6]}}]}}, "on_the_layer_with_one_molecule_missing": {"the_layer_alone": {"room_above_the_roomiest_site_Å": 3.7, "work_function_eV": 3.99, "dipole_e_Å": 1.0}, "binding": {"value": {"quantity": "adsorption energy of the whole precursor, which is negative where it binds", "eV": {"r²SCAN+rVV10": -1.26, "optB88-vdW": -1.22, "rev-vdW-DF2": -0.97}, "agreement": "The slab's 3 methods with dispersion agree on the sign, and span 0.29 eV, or 23% of r²SCAN+rVV10's value."}, "held_by": "bonding of its Hf to an inhibitor's S", "shortest_distances_Å": {"its Hf to an inhibitor's S": 3.19}, "height_of_its_Hf_above_the_undisturbed_layer's_highest_heavy_atom_Å": 2.5, "bader_charge_of_the_bound_molecule_e": 0.08}, "reactions": [{"sort": "scission of one of its C–H bonds", "equation": "HfCp(NMe₂)₃ → C₁₁H₂₂HfN₃* + H*, by C–H scission", "outcome": "DFT converged a saddle, which in the learned potential leads from the whole precursor to the products. On the way in between the inhibitors, the potential found no hump that lay above both its own top of the reaction and a level 1.1 eV under the gas.", "values": [{"quantity": "energy of the saddle, from the layer and the gas apart", "eV": {"r²SCAN+rVV10": -0.9, "optB88-vdW": -0.74, "rev-vdW-DF2": -0.57}, "agreement": "The slab's 3 methods with dispersion agree on the sign, and span 0.33 eV, or 37% of r²SCAN+rVV10's value."}, {"quantity": "barrier, from the bound precursor to the saddle", "eV": {"r²SCAN+rVV10": 0.36, "optB88-vdW": 0.48, "rev-vdW-DF2": 0.4}, "agreement": "The slab's 3 methods with dispersion span 0.12 eV, or 33% of r²SCAN+rVV10's value."}, {"quantity": "that top less the same reaction's on the clean face, each from its own reactants apart, in its own cell and at its own best site, which needn't be the same one", "eV": {"r²SCAN+rVV10": 2.16, "optB88-vdW": 1.44, "rev-vdW-DF2": 1.77}, "agreement": "The slab's 3 methods with dispersion agree on the sign, and span 0.72 eV, or 33% of r²SCAN+rVV10's value."}, {"quantity": "reaction energy with all the products on the surface, from the layer and the gas apart", "eV": {"r²SCAN+rVV10": -1.16, "optB88-vdW": -1.04, "rev-vdW-DF2": -0.85}, "agreement": "The slab's 3 methods with dispersion agree on the sign, and span 0.31 eV, or 27% of r²SCAN+rVV10's value."}], "states": [{"state": "the reaction's top", "energy_eV": -0.9, "lengths_Å": {"C148–H153": 1.54, "H153–Ru89": 2.06, "C148–Ru89": 3.33}, "height_of_its_Hf_above_the_undisturbed_layer's_highest_heavy_atom_Å": 2.4, "bonded_neighbours_Å": {"Ru89": "9 Ru at 2.55 to 2.73", "C148": "H151 1.09, H152 1.09, N149 1.34", "H153": "none"}, "bader_charges_e": {"Ru89": 0.02, "C148": 0.51, "H153": -0.17}, "work_function_eV": 3.38, "dipole_e_Å": 1.52}, {"state": "the products on the surface", "energy_eV": -1.16, "lengths_Å": {"C148–H153": 2.39, "H153–Ru89": 1.89, "C148–Ru89": 3.47}, "height_of_its_Hf_above_the_undisturbed_layer's_highest_heavy_atom_Å": 2.5, "bonded_neighbours_Å": {"Ru89": "H153 1.89, 9 Ru at 2.56 to 2.74", "C148": "H151 1.09, H152 1.09, N149 1.28", "H153": "Ru93 1.87, Ru89 1.89, Ru94 1.90"}, "bader_charges_e": {"Ru89": 0.03, "C148": 0.7, "H153": -0.3}, "work_function_eV": 3.13, "dipole_e_Å": 1.75}], "positions_Å": {"the reaction's top": "Ru89 1.32 5.47 12.29; Hf128 3.19 5.86 16.91; C129 4.28 4.76 18.88; C130 4.36 3.80 17.84; C131 3.04 3.40 17.52; C132 2.15 4.11 18.36; C133 2.92 4.95 19.20; H134 5.11 5.28 19.33; H135 5.26 3.46 17.36; H136 2.77 2.69 16.75; H137 1.07 4.03 18.36; H138 2.53 5.63 19.95; C139 6.40 6.50 16.92; N140 5.04 6.56 16.42; C141 4.87 7.60 15.43; H142 6.64 7.39 17.52; H143 7.13 6.48 16.10; H144 6.55 5.62 17.53; H145 3.82 7.68 15.10; H146 5.46 7.39 14.50; H147 5.17 8.59 15.79; C148 0.93 7.09 15.16; N149 1.29 5.97 15.81; C150 0.36 4.87 15.65; H151 1.50 7.98 15.38; H152 -0.14 7.27 15.01; H153 1.27 7.00 13.66; H154 -0.60 5.07 16.15; H155 0.77 3.94 16.04; H156 0.15 4.70 14.57; C157 1.31 7.86 18.31; N158 2.64 7.65 17.77; C159 3.52 8.70 18.24; H160 0.87 8.80 17.93; H161 1.32 7.93 19.41; H162 0.64 7.05 18.03; H163 3.52 8.76 19.34; H164 4.54 8.54 17.91; H165 3.19 9.68 17.87"}}, {"sort": "scission of its Hf–NMe₂ bond", "equation": "HfCp(NMe₂)₃ → Hf(C₅H₅)(NMe₂)₂* + NMe₂*", "outcome": "Its products lie above any top that was found, so it rises to them.", "values": [{"quantity": "reaction energy with all the products on the surface, from the layer and the gas apart", "eV": {"r²SCAN+rVV10": -0.32, "optB88-vdW": -0.12, "rev-vdW-DF2": 0.01}, "agreement": "The slab's 3 methods with dispersion lie on both sides of zero, and span 0.33 eV, or 103% of r²SCAN+rVV10's value."}], "states": [{"state": "the products on the surface", "energy_eV": -0.32, "lengths_Å": {"Hf128–N140": 3.49, "N140–Ru93": 2.04}, "height_of_its_Hf_above_the_undisturbed_layer's_highest_heavy_atom_Å": 2.4, "bonded_neighbours_Å": {"Ru93": "N140 2.04, 9 Ru at 2.61 to 2.74", "Hf128": "N149 2.01, N158 2.05, C132 2.48, C130 2.50, C133 2.50, C129 2.50, C131 2.50, C150 2.81, S113 2.69", "N140": "C141 1.42, C139 1.43, Ru93 2.04"}, "bader_charges_e": {"Ru93": 0.24, "Hf128": 2.27, "N140": -1.1}, "work_function_eV": 2.9, "dipole_e_Å": 1.94}]}], "not_searched": ["No attack on the inhibitor was searched, since none of the usual sorts suits it and this precursor."], "rates": {"celsius": [150, 250, 350], "gas_pressure_Pa": 10, "log10_collisions_with_a_site_per_second": [4.1, 4.1, 4.0], "the_whole_molecule": {"vibrations": "estimated", "entropy_of_adsorption_J_per_mol_K_at_250_C_and_1_bar": -238, "desorption": {"log10_prefactor_per_second_at_250_C": 20.3, "arrhenius_activation_energy_eV_at_250_C": {"r²SCAN+rVV10": 1.28, "rev-vdW-DF2": 0.98, "optB88-vdW": 1.23}, "log10_rate_constant_per_second": {"r²SCAN+rVV10": [5.0, 8.0, 9.9], "rev-vdW-DF2": [8.6, 10.8, 12.3], "optB88-vdW": [5.5, 8.4, 10.3], "spread": [3.6, 2.8, 2.4]}}, "log10_share_of_sites_taken_if_it_did_not_react": {"r²SCAN+rVV10": [-1.0, -3.9, -5.9], "rev-vdW-DF2": [-4.4, -6.7, -8.3], "optB88-vdW": [-1.4, -4.3, -6.2], "spread": [3.4, 2.8, 2.4]}}, "reactions": [{"equation": "HfCp(NMe₂)₃ → C₁₁H₂₂HfN₃* + H*, by C–H scission", "note": "By r²SCAN+rVV10 at 150 °C its H could return within a second, so its rate holds only if that H is carried off.", "vibrations": "estimated", "over_its_transition_state_from_the_bound_molecule": {"log10_prefactor_per_second_at_250_C": 12.9, "arrhenius_activation_energy_eV_at_250_C": {"r²SCAN+rVV10": 0.32, "rev-vdW-DF2": 0.35, "optB88-vdW": 0.44}, "log10_rate_constant_per_second": {"r²SCAN+rVV10": [9.1, 9.8, 10.3], "rev-vdW-DF2": [8.7, 9.5, 10.0], "optB88-vdW": [7.7, 8.7, 9.4], "spread": [1.4, 1.1, 0.9]}}, "log10_reverse_rate_constant_per_second": {"r²SCAN+rVV10": [9.1, 9.8, 10.2], "rev-vdW-DF2": [8.8, 9.6, 10.1], "optB88-vdW": [8.6, 9.4, 9.9], "spread": [0.5, 0.4, 0.3]}, "log10_chance_that_a_colliding_molecule_reacts_before_it_leaves": {"r²SCAN+rVV10": [0.0, 0.0, -0.1], "rev-vdW-DF2": [-0.2, -1.3, -2.3], "optB88-vdW": [0.0, -0.2, -0.9], "spread": [0.2, 1.3, 2.2]}, "log10_rate_per_site_per_second_if_it_were_the_only_reaction": {"r²SCAN+rVV10": [4.1, 4.1, 3.9], "rev-vdW-DF2": [3.9, 2.7, 1.8], "optB88-vdW": [4.1, 3.9, 3.1], "spread": [0.2, 1.4, 2.1]}}, {"equation": "HfCp(NMe₂)₃ → Hf(C₅H₅)(NMe₂)₂* + NMe₂*", "note": "Its energy rises all the way to its products, with no transition state. By r²SCAN+rVV10 at 150 °C its product mostly falls back, so its rate rests on the assumed further step, and would be higher if that is quicker, as when its parts move apart on the metal or one of them desorbs.", "vibrations": "estimated", "log10_rate_per_site_per_second_if_it_were_the_only_reaction": {"r²SCAN+rVV10": [-13.0, -13.8, -14.3], "rev-vdW-DF2": [-16.9, -17.0, -17.1], "optB88-vdW": [-15.4, -15.7, -16.0], "spread": [3.9, 3.2, 2.8]}}]}}, "run_times": ["annealing of the layer with the learned potential PET-MAD and D3(BJ), 2 runs (127 to 136 atoms): 324 to 341 s each on 16 vCPUs (Intel Xeon).", "search for the precursor's poses on the layer with the learned potential PET-MAD and D3(BJ), 2 runs (165 to 174 atoms): 713 to 949 s each on 16 vCPUs (Intel Xeon).", "search for the precursor's reaction in the layer with the learned potential PET-MAD and D3(BJ), 4 runs (165 to 174 atoms): 1,753 to 4,051 s each on 16 vCPUs (AMD EPYC, Intel Xeon).", "r²SCAN+rVV10 relaxation of a molecule in the DFT code, with the learned potential PET-MAD choosing the steps (38 atoms): 99 s on 16 vCPUs (AMD EPYC).", "r²SCAN+rVV10 single point of a molecule in the DFT code, with a search for lower electronic states (38 atoms): 65 s on 16 vCPUs (AMD EPYC).", "r²SCAN+rVV10 relaxation, with the learned potential PET-MAD choosing the steps, 12 runs (127 to 174 atoms): 64 to 798 s each on 16 vCPUs (AMD EPYC, Intel Xeon).", "anneals by molecular dynamics, and relaxations with a learned potential, and not DFT, 10 runs (165 to 174 atoms): 154 to 302 s each on one shared H100.", "r²SCAN+rVV10 single point, with a search for lower electronic states, 12 runs (127 to 174 atoms): 1,463 to 4,330 s each on 16 vCPUs (AMD EPYC, Intel Xeon).", "r²SCAN+rVV10 search for a saddle in the DFT code, with the learned potential PET-MAD choosing the steps, 5 runs (165 to 174 atoms): 536 to 1,192 s each on 16 vCPUs (AMD EPYC).", "rev-vdW-DF2 single point, with a search for lower electronic states, 12 runs (127 to 174 atoms): 555 to 2,802 s each on 16 vCPUs (AMD EPYC, Intel Xeon).", "optB88-vdW single point, with a search for lower electronic states, 12 runs (127 to 174 atoms): 683 to 2,367 s each on 16 vCPUs (AMD EPYC, Intel Xeon).", "rev-vdW-DF2 single point of a molecule in the DFT code, with a search for lower electronic states (38 atoms): 35 s on 16 vCPUs (AMD EPYC).", "optB88-vdW single point of a molecule in the DFT code, with a search for lower electronic states (38 atoms): 25 s on 16 vCPUs (AMD EPYC)."]}